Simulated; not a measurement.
{"formula": "V3Fe2Pt3", "space_group": "Immm", "property": "magnetocrystalline anisotropy and orbital moments", "method": {"name": "r²SCAN with spin–orbit coupling, in the projected form, by second variation, summed by tetrahedra", "program": "dft", "known_error": "On 20 ferromagnetic metals in our tests, given their measured structures and orders, it had the measured easy direction for 16 and the anisotropy constant within a factor of two for 10, but another order can reverse its sign. r²SCAN has no unique form for spins that can tilt. On 60 random magnets with small cells, in the DFT code but with smearing, older PAW data and coarser k-meshes, the spin–orbit part in its multicollinear form, which we trust less, differed from the projected form's by a median of 21%, and had the other sign for 6. In the projected form, second variation came within 10% of self-consistent runs for 56 of the 58 of those that had both."}, "notes": ["The anisotropy field is 2K/M, the magnetic hardness is √(K/μ₀M²), and the bound on the energy product is for a coercivity as large as that field.", "With so heavy an element, second variation can be a third off a self-consistent result.", "The anisotropy is for 0 K, and includes the dipolar energy. We haven't tested the orbital moments against measurements.", "The remaining notes are on the crystal's structure and ground state.", "r²SCAN puts the magnetic metals Cr, Fe and Co too low in energy beside many of their compounds, so one that has been made can seem unstable, most of all where that element is among its competing phases.", "r²SCAN can give a metal moments that are too large, or that the real one lacks, and can choose the wrong order.", "r²SCAN's large moments on V made several metals' volumes over 5% too large in our tests."], "values": {"anisotropy_constant_MJ_per_m3": 3.49, "anisotropy_energy_meV_per_magnetic_atom": 0.49, "easy_axis": "c", "hard_axis": "a", "direction_is_clear_of_the_k_point_error": true, "anisotropy_field_T": 22, "magnetic_hardness_parameter": 5.31, "bound_on_the_energy_product_kJ_per_m3": 31, "spin_magnetisation_T": 0.39, "orbital_moments_μB": {"spins along c": {"V1": 0.02, "V2": -0.018, "Fe": 0.059, "Pt1": -0.002, "Pt2": 0.031}, "spins along b": {"V1": 0.063, "V2": -0.018, "Fe": 0.048, "Pt1": 0.016, "Pt2": 0.004}}}, "structure": {"cell": {"a": 3.816, "b": 3.932, "c": 14.858}, "sites": [["V", "2a", 0, 0, 0], ["V", "4j", 0.5, 0, 0.3631], ["Fe", "4i", 0, 0, 0.2496], ["Pt", "2c", 0.5, 0.5, 0], ["Pt", "4j", 0.5, 0, 0.1277]], "relaxed_in": "r²SCAN", "starting_structure": "a calculated one from the Alexandria database"}, "ground_state": {"method": "r²SCAN", "program": "dft", "energy_above_hull_meV_per_atom": 77, "magnetic_order": "ferrimagnetic"}, "notes_on_the_results": {"notes": ["In the calculated order, spins are opposed in all of the Fe–V2 pairs at 2.55 Å and in all at 2.58 Å. An element's sites are numbered as they come in the structure. The real crystal's pattern can be another.", "Spin–orbit coupling is added to the collinear state by second variation. In r²SCAN the spin moments within atomic spheres are V1 1.42, V2 −1.67, Fe 2.96, Pt1 0.09, Pt2 0.10 μB. The magnetic atoms are taken to be those of V1, V2 and Fe.", "The easiest direction is c. Spins along b cost 0.49 meV per magnetic atom more, and along a, the hardest, 0.71. The barrier between the first two is K = 3.49 MJ/m³, to within about 0.16 from the k-points and how they are summed.", "In meV per magnetic atom, the energy along b less that along c is made of +0.53 from spin–orbit coupling in second variation with smearing, −0.01 from removing the smearing and −0.04 from the dipolar fields between the atoms (without a sample's shape). Half the change in each element's spin–orbit energy is V +0.06, Fe +0.03, Pt +0.39. That splits what two elements cause together equally between them, and would add up to the first part if second order were exact.", "Orbital moments are means over a site's atoms, projected on orthogonalised (Löwdin) atomic orbitals, in second variation, and positive where parallel to the atom's spin.", "The dipolar part is summed over the spin density of the run without spin–orbit coupling. It leaves out each atom's field on itself, taking an atom to be all the points that lie nearest to it.", "In its projected form, r²SCAN sees the spin density only along the direction that is being tested, so a tilt of the spins away from that direction has no exchange field.", "The finest k-mesh has 3,840 points. The directions' energies are summed on it by tetrahedra, which have no smearing but converge more slowly with the k-mesh. The density, the spin and orbital moments and the elements' shares have a Gaussian smearing of 0.1 eV. The PAW data and the cutoff, of 627 eV, are the defaults of the DFT code."]}, "run_times": {"this_property": ["r²SCAN single point (8 atoms, 480 k-points, spin-polarised): 35 s on 4 vCPUs (Intel Xeon).", "NumPy and SciPy, dipolar sum over the spin density: 4 s on 4 vCPUs (Intel Xeon).", "r²SCAN single point with force-theorem magnetic anisotropy, continued from the converged state (8 atoms, 480 k-points, 3,840-point k-mesh for the non-self-consistent bands, spin-polarised): 5.5 min on 4 vCPUs (Intel Xeon).", "Together these used 25 vCPU-minutes."]}}